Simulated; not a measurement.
{"formula": "La4IrTe3", "space_group": "Cmmm", "property": "orbital make-up of the electronic states", "method": {"name": "r²SCAN+rVV10, with Löwdin's projections of the states", "program": "our DFT code", "known_error": "In our tests on 61 crystals, our DFT code and VASP agreed within 0.05 eV on a centre and 1 point on a share nine times in ten, but another choice of orbitals often changes a share by 10 to 60% of itself, and typically moves a centre by 0.1 eV, or by 0.3 for an early metal's d and 0.7 for a metal's p."}, "notes": ["Our DFT code projects the states on free atoms' orbitals, made orthogonal by Löwdin's method, and our own script averages over energy, so counts and shares are approximate.", "A shell's centre is the mean energy of the middle 80% of its filled states, over all its element's atoms, and its marks are the means around their 10% and 90% points. Its count includes its share of the bonds, so a formally empty shell has one too.", "Energies are from the Fermi level, and states are counted down to −12 eV, or −17 for La 5d, Te 5s and Te 5p. A shell may have gaps between its marks, so its centre is a mean and needn't be a level. Weight in a distant band can pull a mark far out, and the centre too.", "Densities of states are of both spins, and are converged to about 5%, except beside narrow peaks and in dips. Those at the Fermi level are averaged over about 0.1 eV, so beside a steep edge they take in its tail.", "The rest of the states lies in shells that aren't named, such as most elements' outer s, or in no orbital, as between the atoms. Most metals' empty p shells aren't projected on, so their neighbours' counts and shares take in part of that weight.", "The d shell of La is wide enough to take in part of the neighbours' states, so its weight in the filled states and at the Fermi level can be too high.", "The f shell of La is empty in the free atom, so its count is mixed in from other states, and its weight in the filled states and at the Fermi level depends much on the projection.", "These states are calculated without spin–orbit coupling, which would split Ir 5d and Te 5p."], "caution": "The crystal's structure or ground state is in some doubt; see the notes after the results.", "values": {"filled_shells": {"La 5d": {"electrons_per_atom": 2.1, "centre_eV": -2.69, "lower_mark_eV": null, "upper_mark_eV": -0.2}, "La 4f": {"electrons_per_atom": 0.2, "centre_eV": -2.27, "lower_mark_eV": -3.8, "upper_mark_eV": -0.2}, "Ir 5d": {"electrons_per_atom": 8.0, "centre_eV": -2.49, "lower_mark_eV": -3.1, "upper_mark_eV": -2.1}, "Te 5s": {"electrons_per_atom": 1.6, "centre_eV": -11.77, "lower_mark_eV": -12.2, "upper_mark_eV": -11.3}, "Te 5p": {"electrons_per_atom": 4.4, "centre_eV": -3.5, "lower_mark_eV": -4.5, "upper_mark_eV": -2.3}}, "states_at_the_fermi_level_per_eV_per_atom": 0.78, "mean_states_per_eV_per_atom_in_ranges_from_the_fermi_level": {"−1.5 to 0 eV": 0.25, "−0.3 to 0 eV": 0.88, "0 to 0.3 eV": 0.68, "0 to 1.5 eV": 0.84}, "shares_at_the_fermi_level_percent": {"La 5d": 70, "La 4f": 7, "Te 5p": 5, "Ir 5d": 3, "the rest": 15}, "states_at_the_fermi_level_per_eV_per_atom_of_its_element": {"La 5d": 1.1, "La 4f": 0.1, "Ir 5d": 0.19, "Te 5s": 0.008, "Te 5p": 0.099}}, "structure": {"cell": {"a": 9.236, "b": 12.893, "c": 4.361}, "sites": [["La", "4g", 0.2928, 0, 0], ["La", "4j", 0, 0.261, 0.5], ["Ir", "2c", 0.5, 0, 0.5], ["Te", "2d", 0, 0, 0.5], ["Te", "4e", 0.25, 0.25, 0]], "relaxed_in": "r²SCAN+rVV10", "starting_structure": "a calculated one from the Alexandria database"}, "ground_state": {"method": "r²SCAN+rVV10", "program": "our DFT code", "energy_above_hull_meV_per_atom": 35, "magnetic_order": "none"}, "notes_on_the_results": {"notes": ["Part of La 5d lies far down, among the s bands, which pull its lower mark down to −6.6 eV, so that isn't given as a value.", "Within 1.5 eV of the Fermi level the density of states, per eV and atom and averaged over about 0.1 eV, is highest (2.53) at the upper end of that range. Unaveraged, it is under 0.002, as in a gap or a very light band, from about −1.62 to −0.97 eV.", "The remaining notes are on the crystal's structure and ground state.", "Another structure of this formula, one built by analogy with a form of La₄GaTe₃, in space group P2/c, lies 28 meV per atom below the crystal."]}, "run_times": {"this_property": ["Our DFT code, r²SCAN+rVV10 single point with density of states (8 atoms, 200 k-points, 1,215-point k-mesh for the density of states): 30 s on 16 vCPUs (AMD EPYC)."]}}